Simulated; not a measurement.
{"series": "Core levels after a step on hydroxylated monoclinic ZrO₂(-111), with 4.5 bridging OH per nm²: ZrCp(NMe₂)₃ loses one NMe₂ after another, the first as it arrives from the gas", "what_changes": "the number of ligands already lost", "about": "These values are gathered from the members' own records, and the series may have further members that aren't given here. A pair of members is compared in the methods that have both. The methods disagree on it if two put it in opposite orders, each by more than any stated margin, and it's otherwise too close to tell if one is within that margin. Signs are counted likewise. A percentage is null where the mean size is within the margin. Agreement between methods doesn't show that they're right.", "quantities": [{"quantity": "Zr 3d5/2 binding energy from the clean face's vacuum level, in eV", "methods_and_checks": ["Plane-wave PAW DFT in VASP 6.6.1, as the difference of total energies with and without a core hole, corrected on a surface for the hole's periodic images. Each functional takes the same structure, which r²SCAN+rVV10 in our DFT code relaxed, mostly from a learned potential's proposal. Each element's binding energies are tied to one measured line, so the functionals' agreement on their size shows little, and it's their changes between members that test them. The runs have a frozen core, and on our test molecules r²SCAN's 2p shifts of Al, Si, P and S were on average 6 to 7% larger than all-electron PySCF's, by up to 0.6 eV, and some metals' were off by as large a share or more. A small shift whose initial- and final-state parts nearly cancel can be off by a larger one. A member with unlike atoms of an element gives the sort that its note names. Unless the quantity names an element, that atom can be of another element from one member to the next, as the one that binds comes first. Outside metals each face has its own zero, its vacuum level, so a change of binding energy between faces includes that of their potentials, and spectra wouldn't show it as it stands. Members can differ in their site and coverage, and their own records have the known errors."], "members": [{"member": "0", "note": "3d5/2 of Zr in C9H17N2Zr, bonded to 2 N and 5 C, and to 2 O of the surface; its sort is unchecked against measurements", "r²SCAN": 185.68, "HSE06": 185.63, "PBEsol": 185.42}, {"member": "1", "note": "3d5/2 of Zr in C7H11NZr, bonded to N and 5 C, and to 3 O of the surface; its sort is unchecked against measurements", "r²SCAN": 185.58, "HSE06": 185.52, "PBEsol": 185.33}, {"member": "2", "note": "3d5/2 of Zr in C5H5Zr, bonded to 5 C, and to 3 O of the surface; its sort is unchecked against measurements", "r²SCAN": 185.87, "HSE06": 185.84, "PBEsol": 185.6}], "agreement": {"margin": 0.1, "all methods": {"on_each_member's_sign": {"agree": 3, "disagree": 0}, "on_each_pair's_order": {"agree": 2, "disagree": 0, "too_close_to_tell": 1}}, "HSE06 against r²SCAN": {"on_each_member's_sign": {"agree": 3, "disagree": 0}, "on_each_pair's_order": {"agree": 2, "disagree": 0, "too_close_to_tell": 1}, "mean_difference": -0.0467, "mean_absolute_difference_as_percent_of_the_mean_size": 0.0, "mean_absolute_difference_in_changes_between_members_as_percent_of_their_mean_size": 10.3}, "PBEsol against r²SCAN": {"on_each_member's_sign": {"agree": 3, "disagree": 0}, "on_each_pair's_order": {"agree": 2, "disagree": 0, "too_close_to_tell": 1}, "mean_difference": -0.26, "mean_absolute_difference_as_percent_of_the_mean_size": 0.1, "mean_absolute_difference_in_changes_between_members_as_percent_of_their_mean_size": 6.9}}}, {"quantity": "N 1s binding energy from the clean face's vacuum level, in eV", "methods_and_checks": ["Plane-wave PAW DFT in VASP 6.6.1, as the difference of total energies with and without a core hole, corrected on a surface for the hole's periodic images. Each functional takes the same structure, which r²SCAN+rVV10 in our DFT code relaxed, mostly from a learned potential's proposal. Each element's binding energies are tied to one measured line, so the functionals' agreement on their size shows little, and it's their changes between members that test them. The runs have a frozen core, and on our test molecules r²SCAN's 2p shifts of Al, Si, P and S were on average 6 to 7% larger than all-electron PySCF's, by up to 0.6 eV, and some metals' were off by as large a share or more. A small shift whose initial- and final-state parts nearly cancel can be off by a larger one. A member with unlike atoms of an element gives the sort that its note names. Unless the quantity names an element, that atom can be of another element from one member to the next, as the one that binds comes first. Outside metals each face has its own zero, its vacuum level, so a change of binding energy between faces includes that of their potentials, and spectra wouldn't show it as it stands. Members can differ in their site and coverage, and their own records have the known errors."], "members": [{"member": "0", "note": "1s of N in C9H17N2Zr, bonded to 2 C and Zr, and to Zr of the surface; its sort is unchecked against measurements", "r²SCAN": 402.61, "HSE06": 402.69, "PBEsol": 402.8}, {"member": "1", "note": "1s of N in C7H11NZr, bonded to 2 C and Zr, and to Zr of the surface; its sort is unchecked against measurements", "r²SCAN": 402.55, "HSE06": 402.63, "PBEsol": 402.75}], "agreement": {"margin": 0.1, "all methods": {"on_each_member's_sign": {"agree": 2, "disagree": 0}, "on_each_pair's_order": {"agree": 0, "disagree": 0, "too_close_to_tell": 1}}, "HSE06 against r²SCAN": {"on_each_member's_sign": {"agree": 2, "disagree": 0}, "on_each_pair's_order": {"agree": 0, "disagree": 0, "too_close_to_tell": 1}, "mean_difference": 0.08, "mean_absolute_difference_as_percent_of_the_mean_size": 0.0, "mean_absolute_difference_in_changes_between_members_as_percent_of_their_mean_size": null}, "PBEsol against r²SCAN": {"on_each_member's_sign": {"agree": 2, "disagree": 0}, "on_each_pair's_order": {"agree": 0, "disagree": 0, "too_close_to_tell": 1}, "mean_difference": 0.195, "mean_absolute_difference_as_percent_of_the_mean_size": 0.0, "mean_absolute_difference_in_changes_between_members_as_percent_of_their_mean_size": null}}}, {"quantity": "C 1s binding energy from the clean face's vacuum level, in eV", "methods_and_checks": ["Plane-wave PAW DFT in VASP 6.6.1, as the difference of total energies with and without a core hole, corrected on a surface for the hole's periodic images. Each functional takes the same structure, which r²SCAN+rVV10 in our DFT code relaxed, mostly from a learned potential's proposal. Each element's binding energies are tied to one measured line, so the functionals' agreement on their size shows little, and it's their changes between members that test them. The runs have a frozen core, and on our test molecules r²SCAN's 2p shifts of Al, Si, P and S were on average 6 to 7% larger than all-electron PySCF's, by up to 0.6 eV, and some metals' were off by as large a share or more. A small shift whose initial- and final-state parts nearly cancel can be off by a larger one. A member with unlike atoms of an element gives the sort that its note names. Unless the quantity names an element, that atom can be of another element from one member to the next, as the one that binds comes first. Outside metals each face has its own zero, its vacuum level, so a change of binding energy between faces includes that of their potentials, and spectra wouldn't show it as it stands. Members can differ in their site and coverage, and their own records have the known errors."], "members": [{"member": "0", "note": "1s of C in C9H17N2Zr, bonded to 3 H and N; its sort is unchecked against measurements", "r²SCAN": 290.01, "HSE06": 290.05, "PBEsol": 289.97}, {"member": "1", "note": "1s of C in C7H11NZr, bonded to 3 H and N; its sort is unchecked against measurements", "r²SCAN": 289.91, "HSE06": 289.94, "PBEsol": 289.88}, {"member": "2", "note": "1s of C in C5H5Zr, bonded to H, 2 C and Zr; its sort is unchecked against measurements", "r²SCAN": 289.54, "HSE06": 289.69, "PBEsol": 289.58}], "agreement": {"margin": 0.1, "all methods": {"on_each_member's_sign": {"agree": 3, "disagree": 0}, "on_each_pair's_order": {"agree": 2, "disagree": 0, "too_close_to_tell": 1}}, "HSE06 against r²SCAN": {"on_each_member's_sign": {"agree": 3, "disagree": 0}, "on_each_pair's_order": {"agree": 2, "disagree": 0, "too_close_to_tell": 1}, "mean_difference": 0.0733, "mean_absolute_difference_as_percent_of_the_mean_size": 0.0, "mean_absolute_difference_in_changes_between_members_as_percent_of_their_mean_size": 25.5}, "PBEsol against r²SCAN": {"on_each_member's_sign": {"agree": 3, "disagree": 0}, "on_each_pair's_order": {"agree": 2, "disagree": 0, "too_close_to_tell": 1}, "mean_difference": -0.01, "mean_absolute_difference_as_percent_of_the_mean_size": 0.0, "mean_absolute_difference_in_changes_between_members_as_percent_of_their_mean_size": 17.0}}}, {"quantity": "shift from the substrate's own line, of a surface atom that the species has changed, in eV", "methods_and_checks": ["Plane-wave PAW DFT in VASP 6.6.1, as the difference of total energies with and without a core hole, corrected on a surface for the hole's periodic images. Each functional takes the same structure, which r²SCAN+rVV10 in our DFT code relaxed, mostly from a learned potential's proposal. Each element's binding energies are tied to one measured line, so the functionals' agreement on their size shows little, and it's their changes between members that test them. The runs have a frozen core, and on our test molecules r²SCAN's 2p shifts of Al, Si, P and S were on average 6 to 7% larger than all-electron PySCF's, by up to 0.6 eV, and some metals' were off by as large a share or more. A small shift whose initial- and final-state parts nearly cancel can be off by a larger one. A member with unlike atoms of an element gives the sort that its note names. Unless the quantity names an element, that atom can be of another element from one member to the next, as the one that binds comes first. Outside metals each face has its own zero, its vacuum level, so a change of binding energy between faces includes that of their potentials, and spectra wouldn't show it as it stands. Members can differ in their site and coverage, and their own records have the known errors."], "members": [{"member": "0", "note": "3d5/2 of surface Zr bonded to 6 O, and to N of the species; its sort is unchecked against measurements", "r²SCAN": -0.06, "HSE06": -0.05, "PBEsol": -0.06}, {"member": "1", "note": "3d5/2 of surface Zr bonded to 6 O, and to N of the species; its sort is unchecked against measurements", "r²SCAN": -0.02, "HSE06": -0.03, "PBEsol": -0.01}, {"member": "2", "note": "1s of surface O bonded to Zr, and to Zr of the species; its sort is unchecked against measurements", "r²SCAN": -0.46, "HSE06": -0.47, "PBEsol": -0.45}], "agreement": {"margin": 0.1, "all methods": {"on_each_member's_sign": {"agree": 1, "disagree": 0, "too_close_to_tell": 2}, "on_each_pair's_order": {"agree": 2, "disagree": 0, "too_close_to_tell": 1}}, "HSE06 against r²SCAN": {"on_each_member's_sign": {"agree": 1, "disagree": 0, "too_close_to_tell": 2}, "on_each_pair's_order": {"agree": 2, "disagree": 0, "too_close_to_tell": 1}, "mean_difference": -0.00333, "mean_absolute_difference_as_percent_of_the_mean_size": 5.6, "mean_absolute_difference_in_changes_between_members_as_percent_of_their_mean_size": 4.5}, "PBEsol against r²SCAN": {"on_each_member's_sign": {"agree": 1, "disagree": 0, "too_close_to_tell": 2}, "on_each_pair's_order": {"agree": 2, "disagree": 0, "too_close_to_tell": 1}, "mean_difference": 0.00667, "mean_absolute_difference_as_percent_of_the_mean_size": 3.7, "mean_absolute_difference_in_changes_between_members_as_percent_of_their_mean_size": 2.3}}}]}